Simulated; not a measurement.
{"formula": "K2BaPbF8", "space_group": "P2/m", "property": "effective masses", "method": {"name": "r²SCAN without spin–orbit coupling or phonons, as the bare bands' conductivity masses, averaged over each edge's carriers at 300 K", "program": "The DFT code and BoltzTraP2 26.3.1", "known_error": "We have no test on bands as narrow as its holes', whose masses depend strongly on the functional, and whose real carriers often hop as small polarons, while in our tests the electrons' masses of 12 semiconductors were 8% off HSE06's."}, "notes": ["A carrier's mass is the harmonic mean over directions.", "The distance to the next band is the least at one k-point, among the states within 0.1 eV of the edge.", "Spin–orbit coupling on its heavy atoms can change the masses markedly.", "Values are capped at 50 mₑ. A heavier mass is only rough, and the interpolation's noise can make it far too light.", "Coordinates of k are in the reciprocal axes of the conventional cell.", "The remaining notes are on the crystal's structure and ground state.", "The gap of a halide in r²SCAN is typically 25 to 35% too narrow, by our tests."], "values": {"electron_mass_mₑ": 1.7, "electron_masses_by_direction_mₑ": {"at 2° from a": 1.2, "at 2° from the normal to the ab plane": 1.9, "along b": 2.6}, "electron_density_of_states_mass_mₑ": 1.6, "effective_density_of_conduction_states_at_300_K_per_cm3": 5.1e+19, "conduction_bottom_at": "Γ", "distance_to_the_next_conduction_band_eV": 4.48, "hole_mass_mₑ": 6.8, "hole_masses_by_direction_mₑ": {"at 5° from c": 2.7, "at 5° from the normal to the bc plane": 13, "along b": "over 50"}, "hole_density_of_states_mass_mₑ": 15, "effective_density_of_valence_states_at_300_K_per_cm3": 1.4e+21, "valence_top_at": "zone-boundary point k = (0, 0.5, 0)", "distance_to_the_next_valence_band_eV": 0.01}, "structure": {"cell": {"a": 4.267, "b": 8.188, "c": 6.101, "beta": 95.86}, "sites": [["K", "2i", 0, 0.2542, 0], ["Ba", "1g", 0.5, 0, 0.5], ["Pb", "1h", 0.5, 0.5, 0.5], ["F", "2m", 0.026, 0, 0.746], ["F", "2n", 0.0708, 0.5, 0.3021], ["F", "4o", 0.4389, 0.3013, 0.7117]], "relaxed_in": "r²SCAN", "starting_structure": "a calculated one from the Alexandria database"}, "ground_state": {"method": "r²SCAN", "program": "dft", "energy_above_hull_meV_per_atom": 51, "magnetic_order": "none"}, "notes_on_the_results": {"notes": ["The valence band comes within 0.02 eV of its top at Γ too.", "Holes, whose edge lies at the zone-boundary point k = (0, 0.5, 0): 2.74 mₑ at 5° from c, 13.3 at 5° from the normal to the bc plane and 3100 along b, with a harmonic mean of 6.82. Their band comes within 0.02 eV of that edge at Γ, where the gap counts as direct. Their density-of-states mass, with all bands and valleys, is 14.6 mₑ. At the edge's own wavevector, the next band lies 0.11 eV lower. Among the states within 0.1 eV of the edge, that vertical distance falls to about 0.01 eV."]}, "run_times": {"this_property": ["r²SCAN single point with band energies, 5 runs (12 atoms, 48 k-points): from 5 s (bands at 290 k-points) to 10 s (bands at 85 k-points) on 16 vCPUs, summing to 31 s.", "r²SCAN single point with band energies (12 atoms, 48 k-points, bands at 1 k-point): 11 s on 4 vCPUs (Intel Xeon).", "BoltzTraP2, band interpolation and Boltzmann transport (12 atoms, 5 bands, 597 irreducible k-points): 7 s on 4 vCPUs (AMD EPYC).", "Together these used 9.5 vCPU-minutes."]}}